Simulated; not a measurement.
{"formula": "Na3Ag3MgBr8", "space_group": "R-3m", "property": "relaxed structure and formation energy", "method": {"name": "r²SCAN+rVV10", "program": "dft"}, "notes": ["A learned potential took the relaxation's first steps, and DFT finished it. No distortion of lower symmetry was looked for, except any that an order of spins or orbitals brings, so the crystal may be unstable against one.", "The hull is built from a list of measured and predicted phases of these elements, in the same method. Most of those were relaxed by a learned potential and then loosely by DFT, which in a few left the potential's cell as it was.", "In our tests the cohesive energies of 22 transition metals missed by 0.4 eV per atom on average, and a compound carries its elements' errors in proportion.", "A label such as Br1 counts that element's sites, in the structure's order.", "The formation energy is relative to bcc Na, fcc Ag, hcp Mg and solid Br₂.", "Our list of phases has no other structure of this formula, so none was compared.", "r²SCAN+rVV10 puts Cu's and Ag's filled d levels too high, so such a compound's gap is typically 1 to 2 eV too narrow, and can close."], "values": {"formation_energy_eV_per_atom": -1.217, "energy_above_hull_meV_per_atom": 20, "cohesive_energy_eV_per_atom": 2.99, "band_gap_eV": 3.02, "gap_is_direct": true, "least_direct_gap_eV": 3.02, "density_g_per_cm3": 4.53, "volume_Å3_per_atom": 25.83, "magnetic_order": "none", "dimensions_of_bonding": 3, "is_polar": false, "nearest_neighbours_Å": {"Mg–Br": 2.71, "Ag–Br": 2.87, "Na–Br": 2.92}, "neighbours": {"Na": "6 Br at 2.92 Å [NaBr₆ octahedron, angles 82 to 98°]", "Ag": "6 Br (2 at 2.87 and 4 at 2.88 Å) [AgBr₆ octahedron, angles 83 to 97°]", "Mg": "6 Br at 2.71 Å [MgBr₆ octahedron]", "Br1": "3 Ag at 2.87 Å and 3 Na at 2.92 Å", "Br2": "1 Mg at 2.71 Å, 2 Ag at 2.88 Å and 2 Na at 2.92 Å"}, "lowest_mixture_of_other_formulas": [{"formula": "AgBr", "space_group": "Fm-3m", "share_of_atoms": 0.4, "formation_energy_eV_per_atom": -0.436, "structure_is_from": "the Materials Project"}, {"formula": "NaBr", "space_group": "Fm-3m", "share_of_atoms": 0.4, "formation_energy_eV_per_atom": -1.8, "structure_is_from": "the Materials Project"}, {"formula": "MgBr2", "space_group": "P-3m1", "share_of_atoms": 0.2, "formation_energy_eV_per_atom": -1.71, "structure_is_from": "the Materials Project"}], "energy_above_that_mixture_meV_per_atom": 20}, "structure": {"cell": {"a": 8.159, "c": 20.167}, "sites": [["Na", "9d", 0.5, 0, 0.5], ["Ag", "9e", 0.5, 0, 0], ["Mg", "3a", 0, 0, 0], ["Br", "6c", 0, 0, 0.2523], ["Br", "18h", 0.157, 0.843, 0.0768]], "relaxed_in": "r²SCAN+rVV10", "before_relaxation": {"source": "a calculated one from the Alexandria database", "space_group": "C2/m", "cell": {"a": 14.519, "b": 8.292, "c": 8.374, "beta": 125.04}, "sites": [["Na", "2a", 0, 0, 0], ["Na", "4e", 0.25, 0.25, 0], ["Ag", "2d", 0, 0.5, 0.5], ["Ag", "4f", 0.25, 0.25, 0.5], ["Mg", "2c", 0, 0, 0.5], ["Br", "4i", 0.2298, 0, 0.7246], ["Br", "4i", 0.2516, 0, 0.2604], ["Br", "8j", 0.0008, 0.234, 0.2731]]}}, "notes_on_the_results": {"notes": ["The crystal's relaxation began in space group C2/m with 15 atoms in the primitive cell, and ended within 0.03 Å of the higher symmetry of space group R-3m.", "Through its 6 Br, Na shares edges with 4 Na, 4 Ag and 2 Mg, and corners with 6 Ag. Through its 6 Br, Ag shares edges with 4 Na, 4 Ag and 2 Mg, and corners with 6 Na. Through its 6 Br, Mg shares edges with 6 Na and 6 Ag.", "No moments survive from a start with parallel spins.", "The band gap is direct, at Γ."], "on_the_method": {"known_error": "On compounds with a large volume per atom in our tests, it missed measured formation enthalpies by 0.06 eV per atom and volumes by 1.7% on average. Its competing phases and elements may have used any of our builds. Put on one zero, their energies agreed within 0.13 meV per atom in nine of ten, but about one magnetic run in fifty ended in another state."}}, "run_times": {"relaxation_and_ground_state": ["The learned potential PET-MAD, first guess at the structure, which DFT may not use (15 atoms): 14 s on 4 vCPUs (AMD EPYC).", "r²SCAN+rVV10 single point (15 atoms, 3×3×3 k-mesh, spin-polarised): 20 s on 4 vCPUs (Intel Xeon).", "r²SCAN+rVV10 single point (15 atoms, 5×5×5 k-mesh): 12 s on 16 vCPUs (Intel Xeon).", "r²SCAN+rVV10 relaxation (15 atoms, 3×3×3 k-mesh, 6 steps): 16 s on 16 vCPUs (Intel Xeon).", "r²SCAN+rVV10 single point with band energies (15 atoms, 3×3×3 k-mesh, bands at 35 k-points): 12 s on 16 vCPUs (Intel Xeon).", "r²SCAN+rVV10 single point with band energies (15 atoms, 3×3×3 k-mesh, bands at 13 k-points): 18 s on 4 vCPUs (Intel Xeon).", "Together these used 14 vCPU-minutes."]}}